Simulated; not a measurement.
{"formula": "Ag2CdSiO4", "space_group": "I-4", "property": "refractive index and optical absorption", "method": {"name": "r²SCAN by independent particles, moved to HSE06's gap, without excitons, local fields, phonons or spin–orbit coupling", "program": "dft", "known_error": "In our tests on 54 crystals with direct gaps over 1.2 eV, it missed the refractive index measured below the gap by 3% on average, while Abbe numbers were about a quarter too high, and absorption near the edge was often only half the measured."}, "notes": ["The onsets share the error of HSE06's gap. In our tests on 80 compounds of Cu or Ag, HSE06 missed the measured gap by 0.35 eV on average, and was usually too narrow.", "The remaining notes are on the crystal's structure and ground state.", "r²SCAN puts Cu's and Ag's filled d levels too high, so such a compound's gap is typically 0.8 to 1.5 eV too narrow, and can close."], "caution": "Some of these results are doubtful; see the notes after them.", "structure": {"cell": {"a": 5.837, "c": 6.243}, "sites": [["Ag", "2a", 0, 0, 0], ["Ag", "2c", 0, 0.5, 0.25], ["Cd", "2b", 0, 0, 0.5], ["Si", "2d", 0, 0.5, 0.75], ["O", "8g", 0.1512, 0.3277, 0.5978]], "relaxed_in": "r²SCAN", "starting_structure": "a calculated one from the Alexandria database"}, "values": {"refractive_index_at_long_wavelengths": 2.01, "electronic_permittivity": 4.06, "refractive_index_at_589_nm": 2.1, "refractive_index_at_589_nm_by_polarisation": {"across c": 2.1, "along c": 2.08}, "birefringence_at_long_wavelengths": 0.019, "birefringence_at_589_nm": 0.02, "abbe_number": null, "onset_of_direct_absorption_at_1_per_μm_eV": 2.84, "onset_above_band_gap_eV": 1.6, "onset_of_direct_absorption_at_10_per_μm_eV": 4.08, "direct_absorption_at_589_nm_per_μm": 0, "efficiency_of_an_ideal_solar_cell_0.5_μm_thick_by_direct_absorption_percent": 5.0}, "ground_state": {"method": "r²SCAN", "program": "dft", "energy_above_hull_meV_per_atom": 73, "magnetic_order": "none"}, "notes_on_the_results": {"notes": ["Every transition is moved up by 1.16 eV, which makes the least direct gap 2.22 eV, as in HSE06. The band gap in HSE06 is 1.24 eV, and without phonons nothing is absorbed between the two.", "The transition across r²SCAN's least direct gap, at Γ, is weak: its Kane energy 2|p|²/m is 0.09 eV, as a mean over polarisations (0.00 across c and 0.28 along c). The first transition at that point whose mean Kane energy is 1 eV or more lies 2.07 eV higher.", "Direct absorption that is under 1 per μm, but can still matter in a thick piece, begins at the least direct gap of 2.22 eV.", "Some polarisation reaches 1 per μm at 2.28 eV, and each has done so by 2.84 eV. But they don't all reach it at once until 3.18 eV. By axis, it is first reached at 2.84 eV across c and 2.28 eV along c.", "Up to 9 eV, the mean ε₂, smoothed, has a peak of 3.6 at 7.2 eV.", "The mean index rises by 0.0629 from 656 to 486 nm, for an Abbe number of 17.5, which doesn't count, since the crystal absorbs at or near those wavelengths.", "Sunlight (AM1.5G) offers 37.8 mA/cm² above the band gap of 1.24 eV, of which a film 500 nm thick on a mirror, with no reflection at its front, absorbs 6.0 by direct transitions. With only the radiative loss of a perfect absorber with that gap, a film's efficiency would be 5.0%. With so indirect a gap a real film also absorbs with a phonon's help, as silicon does, and could be far more efficient. That is as uncertain as the absorption near the edge.", "The shift exceeds the gap that it corrects, so the strength of the absorption near the edge is uncertain."]}, "run_times": {"this_property": ["HSE06 single point (8 atoms, 6×6×6 k-mesh): 18 s on 16 vCPUs (AMD EPYC).", "r²SCAN single point with independent-particle optics, 2 runs (8 atoms, 288 k-points): 13 s (1 k-point for the optics, 11 empty bands) and 2.2 min (24 empty bands) on 4 vCPUs (AMD EPYC).", "Together these used 15 vCPU-minutes."]}}